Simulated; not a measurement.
{"formula": "CsTl2NbO4", "space_group": "Pmn2_1", "property": "relaxed structure and formation energy", "method": {"name": "r²SCAN+rVV10", "program": "our DFT code"}, "notes": ["A learned potential took the relaxation's first steps, and DFT finished it. No distortion of lower symmetry was looked for, except any that an order of spins or orbitals brings, so the crystal may be unstable against one.", "The values with spin–orbit coupling rest on a further run, with no atom moved. All the others leave it out. In our tests on six compounds, our DFT code and VASP differed by 0.01 eV per atom on average in the coupling's effect on the formation energy.", "The hull is built from a list of measured and predicted phases of these elements, in the same method. Most of those were relaxed by a learned potential and then loosely by DFT, which in a few left the potential's cell as it was.", "In our tests the cohesive energies of 22 transition metals missed by 0.4 eV per atom on average, and a compound carries its elements' errors in proportion.", "Without spin–orbit coupling, which lowers free atoms of Tl, Pb, Bi and Po, the cohesive energy is too high.", "A label such as O1 counts that element's sites, in the structure's order.", "The formation energy is relative to bcc Cs, hcp Tl, bcc Nb and O₂ molecules.", "Our list of phases has no other structure of this formula, so none was compared.", "The gap in r²SCAN+rVV10 is typically 20 to 30% too narrow, by our tests."], "values": {"formation_energy_eV_per_atom": -1.919, "energy_above_hull_meV_per_atom": 70, "cohesive_energy_eV_per_atom": 4.88, "band_gap_eV": 2.42, "gap_is_direct": false, "least_direct_gap_eV": 2.57, "density_g_per_cm3": 6.21, "volume_Å3_per_atom": 23.36, "magnetic_order": "none", "formation_energy_with_spin_orbit_eV_per_atom": -1.884, "band_gap_with_spin_orbit_eV": 2.32, "least_direct_gap_with_spin_orbit_eV": 2.44, "dimensions_of_bonding": 3, "is_polar": true, "nearest_neighbours_Å": {"Nb–O": 1.81, "Tl–O": 2.48, "Cs–O": 2.97}, "neighbours": {"Cs": "5 O (1 at 2.97, 2 at 3.16 and 2 at 3.24 Å)", "Tl": "3 O (1 at 2.48, 1 at 2.50 and 1 at 2.55 Å) [TlO₃ trigonal pyramid]", "Nb": "4 O (1 at 1.81, 2 at 1.87 and 1 at 1.88 Å) [NbO₄ tetrahedron, angles 107 to 114°]", "O1": "1 Nb at 1.88 Å, 2 Tl at 2.48 Å and 1 Cs at 3.16 Å", "O2": "1 Nb at 1.81 Å and 2 Cs at 2.97 and 3.16 Å", "O3": "1 Nb at 1.87 Å, 2 Tl at 2.50 and 2.55 Å and 1 Cs at 3.24 Å"}, "shortest_distances_of_other_pairs_Å": {"Tl–Tl": 3.57, "Tl–Nb": 3.59, "Cs–Tl": 3.79, "Cs–Nb": 3.88}, "lowest_mixture_of_other_formulas": [{"formula": "CsNbO3", "space_group": "P2_1/c", "share_of_atoms": 0.625, "formation_energy_eV_per_atom": -2.775, "structure_is_from": "the Materials Project"}, {"formula": "Tl2O", "space_group": "R-3m", "share_of_atoms": 0.375, "formation_energy_eV_per_atom": -0.68, "structure_is_from": "the Materials Project"}], "energy_above_that_mixture_meV_per_atom": 70}, "structure": {"cell": {"a": 8.175, "b": 7.998, "c": 5.716}, "sites": [["Cs", "2a", 0, 0.1031, 0], ["Tl", "4b", 0.2181, 0.3334, 0.4877], ["Nb", "2a", 0, 0.7438, 0.4563], ["O", "2a", 0, 0.719, 0.1297], ["O", "2a", 0, 0.9653, 0.5177], ["O", "4b", 0.1924, 0.6457, 0.5701]], "relaxed_in": "r²SCAN+rVV10", "before_relaxation": {"source": "a calculated one from the Alexandria database", "space_group": "Pmn2_1", "cell": {"a": 8.255, "b": 8.204, "c": 6.02}, "sites": [["Cs", "2a", 0, 0.1019, 0], ["Tl", "4b", 0.2252, 0.3437, 0.4875], ["Nb", "2a", 0, 0.7613, 0.4622], ["O", "2a", 0, 0.7335, 0.1469], ["O", "2a", 0, 0.9821, 0.5186], ["O", "4b", 0.1914, 0.6648, 0.5778]]}}, "notes_on_the_results": {"notes": ["Through its 3 O, Tl shares corners with 3 Tl (Tl–O–Tl 103 to 137°) and 3 Nb. Through its 4 O, Nb shares corners with 6 Tl. That count leaves out Cs.", "No moments survive from a start with parallel spins.", "The band gap is indirect, from Γ to the zone-boundary point k = (0, 0.5, 0). The least direct gap lies at Γ. Here k is in the reciprocal axes of the conventional cell."], "on_the_method": {"known_error": "On compounds with a large volume per atom in our tests, it missed measured formation enthalpies by 0.06 eV per atom and volumes by 1.7% on average. Its competing phases and elements may have used any of our builds. Put on one zero, their energies agreed within 0.13 meV per atom in nine of ten, but about one magnetic run in fifty ended in another state."}}, "run_times": {"relaxation_and_ground_state": ["The learned potential PET-MAD, first guess at the structure, which DFT may not use (16 atoms): 13 s on 4 vCPUs (Intel Xeon).", "Our DFT code, r²SCAN+rVV10 single point, 2 runs (16 atoms): 11 s (16 k-points) and 25 s (24 k-points, spin-polarised) on 4 vCPUs (Intel Xeon).", "Our DFT code, r²SCAN+rVV10 single point (16 atoms, 120 k-points): 6 s on 16 vCPUs (AMD EPYC).", "Our DFT code, r²SCAN+rVV10 relaxation (16 atoms, 24 k-points, 9 steps): 17 s on 16 vCPUs (Intel Xeon).", "Our DFT code, r²SCAN+rVV10 single point with band energies (16 atoms, 24 k-points, bands at 54 k-points): 9 s on 16 vCPUs (AMD EPYC).", "Our DFT code, r²SCAN+rVV10 single point with band energies (16 atoms, 24 k-points, bands at 8 k-points): 18 s on 4 vCPUs (Intel Xeon).", "Our DFT code, r²SCAN+rVV10+SOC single point with band energies (16 atoms, 16 k-points, bands at 13 k-points): 20 s on 16 vCPUs (Intel Xeon).", "Together these used 18 vCPU-minutes."]}}